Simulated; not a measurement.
{"formula": "C2H8N5O3P", "space_group": "P2_1/c", "property": "effective masses", "method": {"name": "r²SCAN+rVV10 without spin–orbit coupling or phonons, as the bare bands' conductivity masses, averaged over each edge's carriers at 300 K", "program": "The DFT code and BoltzTraP2 26.3.1"}, "notes": ["A carrier's mass is the harmonic mean over directions.", "The distance to the next band is the least at one k-point, among the states within 0.1 eV of the edge.", "The remaining notes are on the crystal's structure and ground state.", "In a crystal of molecules, the gap in r²SCAN+rVV10 was typically 35 to 45% narrower than by G₀W₀ in our tests."], "structure": {"cell": {"a": 8.012, "b": 11.395, "c": 7.605, "beta": 94.99}, "sites": [["C", "4e", 0.0294, 0.0961, 0.2882], ["C", "4e", 0.1653, 0.5079, 0.3842], ["H", "4e", 0.1081, 0.2645, 0.3389], ["H", "4e", 0.1309, 0.569, 0.8783], ["H", "4e", 0.1486, 0.6961, 0.3799], ["H", "4e", 0.22, 0.1529, 0.4596], ["H", "4e", 0.3595, 0.0817, 0.9995], ["H", "4e", 0.3606, 0.5668, 0.5465], ["H", "4e", 0.4518, 0.6089, 0.1886], ["H", "4e", 0.4621, 0.1537, 0.7095], ["P", "4e", 0.4328, 0.6837, 0.0417], ["O", "4e", 0.2545, 0.6817, 0.9603], ["O", "4e", 0.443, 0.1246, 0.5831], ["O", "4e", 0.4979, 0.6955, 0.5973], ["N", "4e", 0.0378, 0.5193, 0.8117], ["N", "4e", 0.0832, 0.0768, 0.7979], ["N", "4e", 0.1001, 0.6159, 0.3353], ["N", "4e", 0.1255, 0.1772, 0.3695], ["N", "4e", 0.293, 0.0063, 0.0097]], "relaxed_in": "r²SCAN+rVV10", "starting_structure": "a measured one from the Crystallography Open Database"}, "values": {"electron_mass_mₑ": 5.4, "electron_masses_by_direction_mₑ": {"along b": 3.3, "at 2° from c": 4.9, "at 2° from the normal to the bc plane": 19}, "electron_density_of_states_mass_mₑ": 5.1, "effective_density_of_conduction_states_at_300_K_per_cm3": 2.9e+20, "conduction_bottom_at": "Γ", "distance_to_the_next_conduction_band_eV": 0.0, "hole_mass_mₑ": 3.2, "hole_masses_by_direction_mₑ": {"normal to the ab plane": 1.6, "along b": 5.1, "along a": 6.7}, "hole_density_of_states_mass_mₑ": 3.2, "effective_density_of_valence_states_at_300_K_per_cm3": 1.4e+20, "valence_top_at": "Γ", "distance_to_the_next_valence_band_eV": 0.0}, "ground_state": {"method": "r²SCAN+rVV10", "program": "dft", "energy_above_hull_meV_per_atom": 131, "magnetic_order": "none"}, "notes_on_the_results": {"on_the_method": {"known_error": "We have no test on crystals of molecules or on bands as narrow as its electrons' and holes', whose masses depend strongly on the functional, and whose real carriers often hop as small polarons."}}, "run_times": {"this_property": ["r²SCAN+rVV10 single point with band energies, 5 runs (76 atoms, 16 k-points): from 19 s (bands at 30 k-points) to 3.2 min (bands at 320 k-points) on 16 vCPUs (Intel Xeon), summing to 8.3 min.", "BoltzTraP2, band interpolation and Boltzmann transport (76 atoms, 10 bands, 297 irreducible k-points): 5 s on 4 vCPUs (AMD EPYC).", "Together these used 2.2 vCPU-hours."]}}